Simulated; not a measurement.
{"formula": "K3OI", "space_group": "Pm-3m", "property": "point defect", "of": {"defect": "F on O's site"}, "method": {"name": "HSE06 supercell at one k-point, with the atoms held where r²SCAN+rVV10 left them after a search in PBEsol, and corrected for its size", "program": "VASP 6.6.1, with our DFT code for the band gap and the permittivities, and pydefect 0.10.1 for the correction"}, "notes": ["Charges from +1 to −1 were calculated, in a supercell of 50 atoms whose images lie 11.7 Å apart. There, at one mean-value k-point, away from Γ, VASP relaxed ten defect structures with PBEsol, and then, with r²SCAN+rVV10, the best at each charge that the defect held. A relaxation stops, often at its first step in the second functional, once it is predicted to gain under 4 meV more in the first or 8 meV in the second, and that gain is counted. One that runs out of steps may have up to 50 meV left. The size correction (after Kumagai and Oba) uses a static permittivity of 7.8.", "Only the nearest neighbours are listed, so longer bonds may be left out.", "A shallow level's depth isn't the hybrid's own, since the model takes its mass and permittivity from the study in r²SCAN.", "The remaining notes are on the crystal's structure and ground state.", "The gap in r²SCAN+rVV10 is typically 20 to 30% too narrow, by our tests."], "caution": "Some of these results are doubtful; see the notes after them.", "structure": {"cell": {"a": 5.25}, "sites": [["K", "3c", 0, 0.5, 0.5], ["O", "1b", 0.5, 0.5, 0.5], ["I", "1a", 0, 0, 0]], "relaxed_in": "r²SCAN+rVV10", "starting_structure": "a measured one from the Crystallography Open Database"}, "values": {"host_band_gap_eV": 2.37, "stable_charges": [1, 0], "transition_levels": [{"charges": "+1/0", "above_valence_band_eV": 2.3, "below_conduction_band_eV": 0.08, "kind": "shallow donor"}]}, "ground_state": {"method": "r²SCAN+rVV10", "program": "our DFT code", "energy_above_hull_meV_per_atom": 0, "magnetic_order": "none"}, "notes_on_the_results": {"notes": ["VASP then ran HSE06 on two of the defect's structures and on the perfect cell, with the atoms held. Those are the states that were stable in r²SCAN or might become so, and the hybrid hasn't tested any other charge. The valence-band top is the perfect cell's highest level, moved by r²SCAN's step from its k-point to the true top, and the gap of 2.4 eV is HSE06's by our DFT code. These values leave out spin–orbit coupling, which hardly changes the ground state's gap.", "As the Fermi level rises through the gap, the defect's charge goes from +1 to 0. (+1/0) is shallow: no deeper state of its electron was found, and a hydrogen-like model with a calculated band mass of 0.35 free-electron masses binds it by roughly 0.077 eV. No negative state was found to be stable in the gap.", "Counting from the valence-band top, the study from r²SCAN+rVV10's energies, in the same gap, has (+1/0) shallow, about 0.077 eV from the conduction-band bottom by a hydrogen-like model.", "At a charge of +1, it has 6 K at 2.72 Å, where O had 6 K at 2.62 Å.", "In HSE06 some of the charge is in a band at a charge of 0, so that state is left out.", "At a charge of −1 the extra electrons spread widely from each of the search's usual starting structures that settled in PBEsol, whose conduction band lies too low. So four distorted starting structures were relaxed again at a k-point where that band lies 0.61 eV higher. None gave a settled structure with those electrons localised in the gap. A DX centre isn't ruled out.", "These further numbers aren't settled. A state at a charge of 0 isn't counted, since some of the charge is in a band. If it is counted, then by HSE06's own states, at +1 and 0, (+1/0) lies 0.09 eV inside the conduction band. The energy of so spread an electron depends on the cell. At its one k-point, the perfect crystal's lowest empty level lies 0.47 eV above the conduction-band bottom, and the electron gains up to 0.09 eV by exchange with itself.", "The remaining notes are on the crystal's structure and ground state.", "Learned potentials relaxed some other structures of this formula and put them higher, and DFT didn't calculate them, so one may still be lower."], "on_the_method": {"known_error": "Twenty donors' levels were 0.13 eV from measured ones on average, but the eight deeper than 0.1 eV were 0.3 off and the worst 1.2."}}, "run_times": {"this_property": ["Our DFT code, r²SCAN single point, 2 runs (5 atoms): 5 s (54 k-points) and 5 s (256 k-points) on 4 vCPUs (AMD EPYC).", "Our DFT code, r²SCAN single point with band energies, 2 runs (5 atoms, 54 k-points): 5 s (bands at 2 k-points) and 7 s (bands at 36 k-points) on 4 vCPUs (AMD EPYC).", "Our DFT code, HSE06 single point (5 atoms, 54 k-points): 9 s on 16 vCPUs (AMD EPYC).", "Our DFT code, r²SCAN single point with band energies (5 atoms, 128 k-points, bands at 4 k-points): 6 s on 4 vCPUs (AMD EPYC).", "Our DFT code, r²SCAN DFPT Γ-point phonons, permittivity and Born charges with their ground state (5 atoms, 5×5×5 k-mesh, further k-points of its own for the field's response): 32 s on 4 vCPUs (AMD EPYC).", "pydefect, finite-size charge corrections, 10 runs: 2 to 3 s each on 4 vCPUs (AMD EPYC), summing to 25 s.", "Its runs, timed or not, include those on the perfect crystal, and the semilocal search for the defect's structures."]}}